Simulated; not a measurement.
{"formula": "LiBiP2O7", "space_group": "P2_1", "property": "Bader charges", "method": {"name": "r²SCAN, with Bader's analysis of the density", "program": "our DFT code", "known_error": "In our tests on over 100 crystals, our DFT code's and VASP's mean charges of an element differed by 0.01 e in the median, and by about 0.3 e at most, in perchlorates, where our DFT code's match a calculation with all the electrons."}, "notes": ["Sites are numbered by element in the order of the structure's list, and are given only where an element's atoms differ by 0.05 e or more.", "A Bader charge is not an oxidation state: in a salt it's usually smaller, and in an alloy it also counts how the atoms share the space.", "Our own script averages the atoms' charges, and gives any maximum of the density on a bond between two like atoms of a non-metal or metalloid to those atoms.", "The values leave out spin–orbit coupling.", "The remaining notes are on the crystal's structure and ground state.", "With spin–orbit coupling a gap in r²SCAN is usually too narrow, so it needn't be nearer the real one than the gap without."], "caution": "The crystal's structure or ground state is in some doubt; see the notes after the results.", "structure": {"cell": {"a": 4.757, "b": 8.958, "c": 7.346, "beta": 111.1}, "sites": [["Li", "2a", 0.1932, 0, 0.1515], ["Bi", "2a", 0.2376, 0.3482, 0.2507], ["P", "2a", 0.1323, 0.0591, 0.5639], ["P", "2a", 0.4242, 0.673, 0.063], ["O", "2a", 0.1769, 0.5641, 0.4221], ["O", "2a", 0.1434, 0.1005, 0.3678], ["O", "2a", 0.2373, 0.5293, 0.036], ["O", "2a", 0.2321, 0.8124, 0.0362], ["O", "2a", 0.2684, 0.9042, 0.6342], ["O", "2a", 0.3904, 0.1686, 0.0684], ["O", "2a", 0.3456, 0.1812, 0.7145]], "relaxed_in": "r²SCAN", "starting_structure": "a calculated one from the Materials Project"}, "values": {"mean_charges_e": {"Li": 0.91, "Bi": 2.15, "P": 3.87, "O": -1.54}, "charges_of_unlike_sites_e": {"O1": -1.51, "O2": -1.56, "O3": -1.53, "O4": -1.55, "O5": -1.51, "O6": -1.54, "O7": -1.61}, "mean_basin_volumes_Å3": {"Li": 3.3, "Bi": 18.0, "P": 2.9, "O": 16.6}}, "ground_state": {"method": "r²SCAN", "program": "our DFT code", "energy_above_hull_meV_per_atom": 24, "magnetic_order": "none"}, "notes_on_the_results": {"notes": ["The remaining notes are on the crystal's structure and ground state.", "The crystal's relaxation moved far from the starting structure.", "The crystal lies 24 meV per atom above another structure of this formula, one from the Materials Project in space group P2_1/c.", "Without spin–orbit coupling, a wide gap in r²SCAN of an oxide of Bi is typically within about 10% of the measured edge of absorption."]}, "run_times": {"this_property": ["Our DFT code, r²SCAN single point with Bader charges (22 atoms, 144 k-points): 14 s on 16 vCPUs (AMD EPYC)."]}}